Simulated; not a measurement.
{"formula": "Cu3Mo2O8(OH)2", "space_group": "P2_1/c", "property": "relaxed structure and formation energy", "method": {"name": "r²SCAN", "program": "dft", "known_error": "On oxides and halides in our tests, it missed measured formation enthalpies by 0.07 eV per atom and volumes by 1% on average. Its competing phases and elements may have used any of our builds. Put on one zero, their energies agreed within 0.13 meV per atom in nine of ten, but about one magnetic run in fifty ended in another state."}, "notes": ["The hull is built from a list of measured and predicted phases of these elements, in the same method. Most of those were relaxed by a learned potential and then loosely by DFT, which in a few left the potential's cell as it was.", "In our tests the cohesive energies of 22 transition metals missed by 0.4 eV per atom on average, and a compound carries its elements' errors in proportion.", "A label such as Cu1 counts that element's sites, in the structure's order.", "The formation energy is relative to fcc Cu, bcc Mo, O₂ molecules and H₂ molecules.", "r²SCAN can choose the wrong magnetic order, or give one to a crystal that really has none."], "caution": "Some of these results are doubtful; see the notes after them.", "structure": {"cell": {"a": 5.398, "b": 13.956, "c": 7.19, "beta": 129.6}, "sites": [["Cu", "2a", 0, 0, 0], ["Cu", "4e", 0.3763, 0.0944, 0.517], ["Mo", "4e", 0.4196, 0.654, 0.3764], ["O", "4e", 0.0387, 0.629, 0.0881], ["O", "4e", 0.2113, 0.5303, 0.8424], ["O", "4e", 0.2647, 0.1129, 0.12], ["O", "4e", 0.4409, 0.5911, 0.5963], ["O", "4e", 0.4554, 0.7224, 0.937], ["H", "4e", 0.0874, 0.5674, 0.8735]], "relaxed_in": "r²SCAN", "before_relaxation": {"source": "a measured one from the Crystallography Open Database", "space_group": "P2_1/c", "cell": {"a": 5.394, "b": 14.023, "c": 7.183, "beta": 129.46}, "sites": [["Cu", "2a", 0, 0, 0], ["Cu", "4e", 0.3768, 0.0939, 0.513], ["Mo", "4e", 0.4212, 0.6546, 0.3772], ["O", "4e", 0.0406, 0.6299, 0.0938], ["O", "4e", 0.2084, 0.5306, 0.8405], ["O", "4e", 0.2718, 0.113, 0.127], ["O", "4e", 0.4504, 0.5918, 0.6009], ["O", "4e", 0.4557, 0.7234, 0.9358], ["H", "4e", 0.08, 0.548, 0.85]]}}, "values": {"formation_energy_eV_per_atom": -1.444, "energy_above_hull_meV_per_atom": 0, "cohesive_energy_eV_per_atom": 4.74, "band_gap_eV": 1.22, "gap_is_direct": false, "least_direct_gap_eV": 1.25, "density_g_per_cm3": 4.33, "volume_Å3_per_atom": 12.27, "magnetic_order": "ferrimagnetic", "kind_of_order_is_decided_in_this_method": false, "net_moment_μB_per_formula_unit": 1.0, "dimensions_of_bonding": 3, "is_polar": false, "nearest_neighbours_Å": {"O–H": 0.98, "Mo–O": 1.75, "Cu–O": 1.91}, "neighbours": {"Cu1 and Cu2": "6 O (4 at 1.91 to 1.99 and 2 at 2.28 to 2.53 Å)", "Mo": "4 O at 1.75 to 1.79 Å [MoO₄ tetrahedron]", "O1 and O5": "1 Mo at 1.76 to 1.79 Å and 1 Cu at 1.91 to 1.93 Å (Mo–O–Cu 134 to 156°)", "O2": "1 H at 0.98 Å and 3 Cu (1 at 1.98 and 2 at 1.99 Å)", "O3": "1 Mo at 1.78 Å and 2 Cu at 1.92 and 2.53 Å", "O4": "1 Mo at 1.75 Å and 2 Cu at 2.28 and 2.38 Å", "H": "1 O at 0.98 Å, facing 1 O at 1.93 Å (O–H···O 152°)"}, "shortest_distances_of_other_pairs_Å": {"Cu–Cu": 3.03, "Cu–Mo": 3.41}, "lowest_mixture_of_other_formulas": [{"formula": "CuMoO4", "space_group": "P-1", "share_of_atoms": 0.706, "formation_energy_eV_per_atom": -1.65, "structure_is_from": "the Materials Project"}, {"formula": "H2O", "space_group": "Cmc2_1", "share_of_atoms": 0.176, "formation_energy_eV_per_atom": -1.045, "structure_is_from": "the Materials Project"}, {"formula": "CuO", "space_group": "C2/c", "share_of_atoms": 0.118, "formation_energy_eV_per_atom": -0.771, "structure_is_from": "the Materials Project"}], "energy_above_that_mixture_meV_per_atom": -5}, "measured": ["Measured at an unlisted temperature: a = 5.394 Å, b = 14.023 Å, c = 7.183 Å and β = 129.46° (Neues Jahrbuch für Mineralogie, Monatshefte, page 234, 1985; COD 9009321). The relaxed volume is 0.5% smaller. In the measured cell, the relaxed fractional coordinates put every atom but H within 0.05 Å of its measured place, and every H within 0.31 Å. A measured place of H is often rough, above all where it was found with X-rays, which hardly see H and put it too near the atom that it is bonded to.", "Measured: density 4.26 g/cm³ (lindgrenite, single crystal, measured specific gravity).", "Measured: density 4.29 g/cm³ (lindgrenite, calculated from measured unit cell, X-ray cell).", "Measured: volume 12.34 Å³/atom (diffraction)."], "notes_on_the_results": {"notes": ["DFT reaches this structure both by itself and after a learned potential has taken the relaxation's first steps. No distortion of lower symmetry was looked for, except any that an order of spins or orbitals brings, so the crystal may be unstable against one.", "Through its 6 O, Cu1 shares edges with 4 Cu, and corners with 4 Mo. Through its 6 O, Cu2 shares edges with 3 Cu, and corners with 4 Mo. Through its 4 O, Mo shares corners with 6 Cu.", "Another structure of this formula, a measured one (COD 4341497) in space group P-1, lies 2 meV per atom above the crystal, which counts as a tie, and has nearly the same volume.", "The relaxed crystal is itself among the listed phases, one from the Materials Project, and the Materials Project or the COD lists a sample in its space group.", "The magnetic order is undecided, since most of the net moment is that of Cu spins, alone or in chains or layers, on which the other spins' couplings largely cancel, and no order was obtained that differs only in that these alternate.", "In its magnetic order, a distortion shifts atoms by up to 0.01 Å, which is averaged out in the structure that is given.", "The band gap runs from the top of the valence bands at the zone-boundary point k = (0.5, 0.5, 0) in the majority spin to the bottom of the conduction bands at a point near k = (0.25, 0.5, −0.61) in the other. The least direct gap within one spin lies at the zone-boundary point k = (0.5, 0.5, 0). Here k is in the reciprocal axes of the conventional cell.", "Without a U, the gap in r²SCAN of a compound with moments on an open d shell can be several times too narrow."]}, "run_times": {"relaxation_and_ground_state": ["The learned potential PET-MAD, first guess at the structure, which DFT may not use (34 atoms): 19 s on 4 vCPUs (AMD EPYC).", "r²SCAN single point, 20 runs (spin-polarised): from 6 s (34 atoms, 16 k-points, light settings) to 75 s (68 atoms, 56 k-points) on 16 vCPUs (AMD EPYC), summing to 7.9 min.", "r²SCAN single point, 6 runs (34 atoms, 16 k-points, light settings): from 18 s to 33 s (spin-polarised) on 4 vCPUs (AMD EPYC), summing to 2.6 min.", "r²SCAN relaxation, 4 runs (spin-polarised): from 22 s (34 atoms, 24 k-points, 5 steps) to 48 s (68 atoms, 12 k-points, 6 steps) on 16 vCPUs (AMD EPYC), summing to 2.1 min.", "r²SCAN single point with band energies, 3 runs (34 atoms, 112 k-points, spin-polarised): from 52 s (bands at 10 k-points) to 95 s (bands at 56 k-points) on 16 vCPUs (AMD EPYC), summing to 3.5 min.", "Together these used 3.8 vCPU-hours."]}}